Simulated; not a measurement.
{"formula": "LiCa2C3H", "space_group": "P4/mbm", "property": "point defect", "of": {"defect": "Ca vacancy"}, "method": {"name": "r²SCAN supercell at one k-point, searched from several starting structures in PBEsol, corrected for its size, and set against HSE06's band edges", "program": "VASP 6.6.1, with our DFT code for the band edges and the permittivity, and pydefect 0.10.1 for the correction"}, "notes": ["Charges from +2 to −2 were calculated, in a supercell of 56 atoms whose images lie 9.6 Å apart. There, at one mean-value k-point, away from Γ, VASP relaxed eight defect structures with PBEsol, and then, with r²SCAN, the best at each charge that the defect held. A relaxation stops, often at its first step in the second functional, once it is predicted to gain under 4 meV more in the first or 8 meV in the second, and that gain is counted. One that runs out of steps may have up to 50 meV left. The size correction (after Kumagai and Oba) uses a static permittivity of 13 to 45 by axis.", "The remaining notes are on the crystal's structure and ground state.", "The gap in r²SCAN is typically 20 to 30% too narrow, by our tests."], "caution": "Some of these results are doubtful; see the notes after them.", "structure": {"cell": {"a": 6.792, "c": 3.75}, "sites": [["Li", "2a", 0, 0, 0], ["Ca", "4h", 0.1815, 0.6815, 0.5], ["C", "2d", 0, 0.5, 0], ["C", "4g", 0.3624, 0.8624, 0], ["H", "2b", 0, 0, 0.5]], "relaxed_in": "r²SCAN", "starting_structure": "a measured one from the Crystallography Open Database"}, "values": {"host_band_gap_eV": 2.0, "stable_charges": [-1, -2], "further_charges_may_be_stable": true, "transition_levels": [{"charges": "-1/-2", "above_valence_band_eV": null, "below_conduction_band_eV": null}], "formation_energy_with_fermi_level_at_valence_band_top_eV": {"-1": null, "-2": 3.03}, "formation_energy_with_fermi_level_in_mid_gap_eV": 1.03, "growth_for_these_energies": {"favours_the_defect": "most", "chemical_potentials_from_elements_at_0_K_eV": {"Ca": -0.85}, "in_equilibrium_with": ["elemental C", "solid LiH from the Materials Project"]}, "opposite_growth": {"chemical_potentials_from_elements_at_0_K_eV": {"Ca": 0.0}, "in_equilibrium_with": ["elemental Ca"], "adds_to_formation_energy_eV": 0.85}}, "ground_state": {"method": "r²SCAN", "program": "our DFT code", "energy_above_hull_meV_per_atom": 0, "magnetic_order": "none"}, "notes_on_the_results": {"notes": ["Aligned by the mean electrostatic potential, HSE06's valence-band top lies 0.23 eV below r²SCAN's, and its conduction-band bottom 0.19 eV above r²SCAN's, whose gap is 1.57 eV with the supercell's settings. Unless it is said below, a deep level stays put while those edges move, so its depth changes by that edge's shift.", "The level (−1/−2) isn't settled: at a charge of −1, its hole might trap itself in so polar a crystal, and no distortion that would trap it was calculated. It isn't known whether the defect can turn positive.", "At a charge of −2, its 2 nearest H (at first 2.49 Å away) move about 0.1 Å outwards, and its 8 nearest C (at first 2.56 to 2.88 Å away) move about 0.1 Å outwards.", "These further numbers aren't settled. With a calculated band mass of 0.37 free-electron masses, a hydrogen-like model would bind the hole at a charge of −1 by roughly 0.022 eV.", "Whether a charge more positive than −1 is stable isn't known, since that turns on an energy that this method can't give.", "These numbers aren't settled, and are only for information. With the Fermi level at the valence-band top, the formation energy came out at 3.00 eV or less at a charge of 0 and 3.00 eV or less at −1. A bound isn't a run's energy, but that of the next charge with a weakly bound carrier added.", "H₂ is taken as no richer than at 1000 K and 1 bar, and all else is at 0 K. With the Fermi level less than 0.48 eV below the conduction-band bottom its energy is below zero, so it would form until it had pushed the Fermi level back."], "on_the_method": {"known_error": "This sort of defect wasn't checked systematically, but donors' levels deeper than 0.1 eV were 0.4 eV from measured ones on average, and anion vacancies' 0.6 eV; formation energies were 0.5 eV off for Schottky and Frenkel pairs, nearly all in halides, and a like calculation of neutral oxygen vacancies was 0.8 eV off."}}, "run_times": {"this_property": ["Our DFT code, r²SCAN single point (14 atoms, 48 k-points): 9 s on 4 vCPUs (Intel Xeon).", "Our DFT code, HSE06 single point with band energies (14 atoms, 54 k-points, bands at 4 k-points): 40 s on 16 vCPUs (Intel Xeon).", "Our DFT code, r²SCAN single point with band energies (14 atoms, 108 k-points, bands at 4 k-points): 13 s on 4 vCPUs (Intel Xeon).", "Our DFT code, r²SCAN DFPT Γ-point phonons, permittivity and Born charges with their ground state (14 atoms, 80 k-points, further k-points of its own for the field's response): 19 s on 16 vCPUs (AMD EPYC).", "Our DFT code, r²SCAN DFPT Γ-point phonons with their ground state (14 atoms, 350 k-points): 35 s on 16 vCPUs (AMD EPYC).", "pydefect, finite-size charge corrections, 7 runs: 2 to 3 s each on 4 vCPUs, summing to 16 s.", "Its runs, timed or not, include those on the perfect crystal, and any on an element, but not those behind its hull of competing phases."]}}